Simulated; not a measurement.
{"series": "Core levels after adsorption of trimethylsilyl compounds, Me3SiX, on bare C54-TiSi₂(001)", "what_changes": "the group X", "about": "These values are gathered from the members' own records, and the series may have further members that aren't given here. A pair of members is compared in the methods that have both. The methods disagree on it if two put it in opposite orders, each by more than any stated margin, and it's otherwise too close to tell if one is within that margin. Signs are counted likewise. A percentage is null where the mean size is within the margin. Agreement between methods doesn't show that they're right.", "quantities": [{"quantity": "Si 2p3/2 binding energy from the Fermi level, in eV", "methods_and_checks": ["Plane-wave PAW DFT in VASP 6.6.1, as the difference of total energies with and without a core hole, corrected on a surface for the hole's periodic images. Each functional takes the same structure, which r²SCAN+rVV10 in our DFT code relaxed, mostly from a learned potential's proposal. Each element's binding energies are tied to one measured line, so the functionals' agreement on their size shows little, and it's their changes between members that test them. The runs have a frozen core, and on our test molecules r²SCAN's 2p shifts of Al, Si, P and S were on average 6 to 7% larger than all-electron PySCF's, by up to 0.6 eV, and some metals' were off by as large a share or more. A small shift whose initial- and final-state parts nearly cancel can be off by a larger one. A member with unlike atoms of an element gives the sort that its note names. Unless the quantity names an element, that atom can be of another element from one member to the next, as the one that binds comes first. Outside metals each face has its own zero, its vacuum level, so a change of binding energy between faces includes that of their potentials, and spectra wouldn't show it as it stands. Members can differ in their site and coverage, and their own records have the known errors."], "members": [{"member": "SiHMe3", "note": "2p3/2 of Si in SiHMe3, bonded to H and 3 C; its sort is unchecked against measurements", "r²SCAN": 101.31, "RPBE": 101.27, "PBEsol": 101.2}, {"member": "SiMe3Cl", "note": "2p3/2 of Si in SiMe3Cl, bonded to 3 C and Cl; its sort is unchecked against measurements", "r²SCAN": 102.16, "RPBE": 102.0, "PBEsol": 101.97}, {"member": "SiMe3(OMe)", "note": "2p3/2 of Si in SiMe3(OMe), bonded to O and 3 C; its own record has a doubt; its sort is unchecked against measurements. With a hole in every cell the work function is under 2 eV, so the species probably draws too many electrons.", "r²SCAN": 102.32, "RPBE": 102.23, "PBEsol": 102.16}, {"member": "SiMe3(NMe2)", "note": "2p3/2 of Si in SiMe3(NMe2), bonded to N and 3 C; its own record has a doubt; its sort is unchecked against measurements. With a hole in every cell the work function is under 2 eV, so the species probably draws too many electrons.", "r²SCAN": 101.72, "RPBE": 101.67, "PBEsol": 101.61}, {"member": "SiMe3(NHSiMe3)", "note": "2p3/2 of Si in SiMe3(NHSiMe3), bonded to N and 3 C; its own record has a doubt; its sort is unchecked against measurements. With a hole in every cell the work function is under 2 eV, so the species probably draws too many electrons.", "r²SCAN": 101.7, "RPBE": 101.65, "PBEsol": 101.6}], "agreement": {"margin": 0.1, "all methods": {"on_each_member's_sign": {"agree": 5, "disagree": 0}, "on_each_pair's_order": {"agree": 9, "disagree": 0, "too_close_to_tell": 1}}, "RPBE against r²SCAN": {"on_each_member's_sign": {"agree": 5, "disagree": 0}, "on_each_pair's_order": {"agree": 9, "disagree": 0, "too_close_to_tell": 1}, "mean_difference": -0.078, "mean_absolute_difference_as_percent_of_the_mean_size": 0.1, "mean_absolute_difference_in_changes_between_members_as_percent_of_their_mean_size": 11.3}, "PBEsol against r²SCAN": {"on_each_member's_sign": {"agree": 5, "disagree": 0}, "on_each_pair's_order": {"agree": 9, "disagree": 0, "too_close_to_tell": 1}, "mean_difference": -0.134, "mean_absolute_difference_as_percent_of_the_mean_size": 0.1, "mean_absolute_difference_in_changes_between_members_as_percent_of_their_mean_size": 9.3}}}, {"quantity": "shift of the named atom's line from the free molecule's, in eV", "methods_and_checks": ["Plane-wave PAW DFT in VASP 6.6.1, as the difference of total energies with and without a core hole, corrected on a surface for the hole's periodic images. Each functional takes the same structure, which r²SCAN+rVV10 in our DFT code relaxed, mostly from a learned potential's proposal. Each element's binding energies are tied to one measured line, so the functionals' agreement on their size shows little, and it's their changes between members that test them. The runs have a frozen core, and on our test molecules r²SCAN's 2p shifts of Al, Si, P and S were on average 6 to 7% larger than all-electron PySCF's, by up to 0.6 eV, and some metals' were off by as large a share or more. A small shift whose initial- and final-state parts nearly cancel can be off by a larger one. A member with unlike atoms of an element gives the sort that its note names. Unless the quantity names an element, that atom can be of another element from one member to the next, as the one that binds comes first. Outside metals each face has its own zero, its vacuum level, so a change of binding energy between faces includes that of their potentials, and spectra wouldn't show it as it stands. Members can differ in their site and coverage, and their own records have the known errors."], "members": [{"member": "SiHMe3", "note": "2p3/2 of Si in SiHMe3, bonded to H and 3 C; counted from free SiHMe3's Si bonded to H and 3 C; its sort is unchecked against measurements", "r²SCAN": -0.9, "RPBE": -1.0, "PBEsol": -0.95}, {"member": "SiMe3Cl", "note": "2p3/2 of Si in SiMe3Cl, bonded to 3 C and Cl; counted from free SiMe3Cl's Si bonded to 3 C and Cl; its sort is unchecked against measurements", "r²SCAN": -0.99, "RPBE": -1.15, "PBEsol": -1.08}, {"member": "SiMe3(OMe)", "note": "2p3/2 of Si in SiMe3(OMe), bonded to O and 3 C; counted from free SiMe3(OMe)'s Si bonded to O and 3 C; its own record has a doubt; its sort is unchecked against measurements. With a hole in every cell the work function is under 2 eV, so the species probably draws too many electrons.", "r²SCAN": -0.24, "RPBE": -0.34, "PBEsol": -0.3}, {"member": "SiMe3(NMe2)", "note": "2p3/2 of Si in SiMe3(NMe2), bonded to N and 3 C; counted from free SiMe3(NMe2)'s Si bonded to N and 3 C; its own record has a doubt; its sort is unchecked against measurements. With a hole in every cell the work function is under 2 eV, so the species probably draws too many electrons.", "r²SCAN": -0.37, "RPBE": -0.46, "PBEsol": -0.4}, {"member": "SiMe3(NHSiMe3)", "note": "2p3/2 of Si in SiMe3(NHSiMe3), bonded to N and 3 C; counted from free SiMe3(NHSiMe3)'s Si bonded to N and 3 C; its own record has a doubt; its sort is unchecked against measurements. With a hole in every cell the work function is under 2 eV, so the species probably draws too many electrons.", "r²SCAN": -0.43, "RPBE": -0.49, "PBEsol": -0.45}], "agreement": {"margin": 0.1, "all methods": {"on_each_member's_sign": {"agree": 5, "disagree": 0}, "on_each_pair's_order": {"agree": 7, "disagree": 0, "too_close_to_tell": 3}}, "RPBE against r²SCAN": {"on_each_member's_sign": {"agree": 5, "disagree": 0}, "on_each_pair's_order": {"agree": 8, "disagree": 0, "too_close_to_tell": 2}, "mean_difference": -0.102, "mean_absolute_difference_as_percent_of_the_mean_size": 17.4, "mean_absolute_difference_in_changes_between_members_as_percent_of_their_mean_size": 10.3}, "PBEsol against r²SCAN": {"on_each_member's_sign": {"agree": 5, "disagree": 0}, "on_each_pair's_order": {"agree": 7, "disagree": 0, "too_close_to_tell": 3}, "mean_difference": -0.05, "mean_absolute_difference_as_percent_of_the_mean_size": 8.5, "mean_absolute_difference_in_changes_between_members_as_percent_of_their_mean_size": 8.4}}}, {"quantity": "C 1s binding energy from the Fermi level, in eV", "methods_and_checks": ["Plane-wave PAW DFT in VASP 6.6.1, as the difference of total energies with and without a core hole, corrected on a surface for the hole's periodic images. Each functional takes the same structure, which r²SCAN+rVV10 in our DFT code relaxed, mostly from a learned potential's proposal. Each element's binding energies are tied to one measured line, so the functionals' agreement on their size shows little, and it's their changes between members that test them. The runs have a frozen core, and on our test molecules r²SCAN's 2p shifts of Al, Si, P and S were on average 6 to 7% larger than all-electron PySCF's, by up to 0.6 eV, and some metals' were off by as large a share or more. A small shift whose initial- and final-state parts nearly cancel can be off by a larger one. A member with unlike atoms of an element gives the sort that its note names. Unless the quantity names an element, that atom can be of another element from one member to the next, as the one that binds comes first. Outside metals each face has its own zero, its vacuum level, so a change of binding energy between faces includes that of their potentials, and spectra wouldn't show it as it stands. Members can differ in their site and coverage, and their own records have the known errors."], "members": [{"member": "SiHMe3", "note": "1s of C in SiHMe3, bonded to 3 H and Si; its own record has a doubt; its sort is unchecked against measurements. With a hole in every cell the work function is under 2 eV, so the species probably draws too many electrons.", "r²SCAN": 285.03, "RPBE": 285.04, "PBEsol": 284.97}, {"member": "SiMe3Cl", "note": "1s of C in SiMe3Cl, bonded to 3 H and Si; its own record has a doubt; its sort is unchecked against measurements", "r²SCAN": 286.02, "RPBE": 285.83, "PBEsol": 285.87}, {"member": "SiMe3(OMe)", "note": "1s of C in SiMe3(OMe), bonded to 3 H and O; its sort is unchecked against measurements", "r²SCAN": 287.1, "RPBE": 286.96, "PBEsol": 286.91}, {"member": "SiMe3(NMe2)", "note": "1s of C in SiMe3(NMe2), bonded to 3 H and Si; its own record has a doubt; its sort is unchecked against measurements. With a hole in every cell the work function is under 2 eV, so the species probably draws too many electrons.", "r²SCAN": 285.59, "RPBE": 285.45, "PBEsol": 285.49}, {"member": "SiMe3(NHSiMe3)", "note": "1s of C in SiMe3(NHSiMe3), bonded to 3 H and Si, and to Ti of the surface; its sort is unchecked against measurements", "r²SCAN": 284.67, "RPBE": 284.64, "PBEsol": 284.63}], "agreement": {"margin": 0.1, "all methods": {"on_each_member's_sign": {"agree": 5, "disagree": 0}, "on_each_pair's_order": {"agree": 10, "disagree": 0}}, "RPBE against r²SCAN": {"on_each_member's_sign": {"agree": 5, "disagree": 0}, "on_each_pair's_order": {"agree": 10, "disagree": 0}, "mean_difference": -0.098, "mean_absolute_difference_as_percent_of_the_mean_size": 0.0, "mean_absolute_difference_in_changes_between_members_as_percent_of_their_mean_size": 8.7}, "PBEsol against r²SCAN": {"on_each_member's_sign": {"agree": 5, "disagree": 0}, "on_each_pair's_order": {"agree": 10, "disagree": 0}, "mean_difference": -0.108, "mean_absolute_difference_as_percent_of_the_mean_size": 0.0, "mean_absolute_difference_in_changes_between_members_as_percent_of_their_mean_size": 6.7}}}, {"quantity": "shift from the substrate's own line, of a surface atom that the species has changed, in eV", "methods_and_checks": ["Plane-wave PAW DFT in VASP 6.6.1, as the difference of total energies with and without a core hole, corrected on a surface for the hole's periodic images. Each functional takes the same structure, which r²SCAN+rVV10 in our DFT code relaxed, mostly from a learned potential's proposal. Each element's binding energies are tied to one measured line, so the functionals' agreement on their size shows little, and it's their changes between members that test them. The runs have a frozen core, and on our test molecules r²SCAN's 2p shifts of Al, Si, P and S were on average 6 to 7% larger than all-electron PySCF's, by up to 0.6 eV, and some metals' were off by as large a share or more. A small shift whose initial- and final-state parts nearly cancel can be off by a larger one. A member with unlike atoms of an element gives the sort that its note names. Unless the quantity names an element, that atom can be of another element from one member to the next, as the one that binds comes first. Outside metals each face has its own zero, its vacuum level, so a change of binding energy between faces includes that of their potentials, and spectra wouldn't show it as it stands. Members can differ in their site and coverage, and their own records have the known errors."], "members": [{"member": "SiHMe3", "note": "2p3/2 of surface Ti bonded to H and 8 Si; its sort is unchecked against measurements", "r²SCAN": 0.43, "RPBE": 0.4, "PBEsol": 0.4}, {"member": "SiMe3Cl", "note": "2p3/2 of surface Ti bonded to 8 Si, and to Cl of the species; its sort is unchecked against measurements", "r²SCAN": 0.56, "RPBE": 0.52, "PBEsol": 0.52}, {"member": "SiMe3(OMe)", "note": "2p3/2 of surface Ti bonded to 7 Si, and to O of the species; its sort is unchecked against measurements", "r²SCAN": 0.74, "RPBE": 0.68, "PBEsol": 0.69}, {"member": "SiMe3(NMe2)", "note": "2p3/2 of surface Ti bonded to 7 Si, and to N of the species; its sort is unchecked against measurements", "r²SCAN": 0.79, "RPBE": 0.72, "PBEsol": 0.73}, {"member": "SiMe3(NHSiMe3)", "note": "2p3/2 of surface Ti bonded to 7 Si, and to C of the species; its sort is unchecked against measurements", "r²SCAN": 0.57, "RPBE": 0.52, "PBEsol": 0.53}], "agreement": {"margin": 0.1, "all methods": {"on_each_member's_sign": {"agree": 5, "disagree": 0}, "on_each_pair's_order": {"agree": 8, "disagree": 0, "too_close_to_tell": 2}}, "RPBE against r²SCAN": {"on_each_member's_sign": {"agree": 5, "disagree": 0}, "on_each_pair's_order": {"agree": 8, "disagree": 0, "too_close_to_tell": 2}, "mean_difference": -0.05, "mean_absolute_difference_as_percent_of_the_mean_size": 8.1, "mean_absolute_difference_in_changes_between_members_as_percent_of_their_mean_size": 11.1}, "PBEsol against r²SCAN": {"on_each_member's_sign": {"agree": 5, "disagree": 0}, "on_each_pair's_order": {"agree": 8, "disagree": 0, "too_close_to_tell": 2}, "mean_difference": -0.044, "mean_absolute_difference_as_percent_of_the_mean_size": 7.1, "mean_absolute_difference_in_changes_between_members_as_percent_of_their_mean_size": 7.8}}}, {"quantity": "N 1s binding energy from the Fermi level, in eV", "methods_and_checks": ["Plane-wave PAW DFT in VASP 6.6.1, as the difference of total energies with and without a core hole, corrected on a surface for the hole's periodic images. Each functional takes the same structure, which r²SCAN+rVV10 in our DFT code relaxed, mostly from a learned potential's proposal. Each element's binding energies are tied to one measured line, so the functionals' agreement on their size shows little, and it's their changes between members that test them. The runs have a frozen core, and on our test molecules r²SCAN's 2p shifts of Al, Si, P and S were on average 6 to 7% larger than all-electron PySCF's, by up to 0.6 eV, and some metals' were off by as large a share or more. A small shift whose initial- and final-state parts nearly cancel can be off by a larger one. A member with unlike atoms of an element gives the sort that its note names. Unless the quantity names an element, that atom can be of another element from one member to the next, as the one that binds comes first. Outside metals each face has its own zero, its vacuum level, so a change of binding energy between faces includes that of their potentials, and spectra wouldn't show it as it stands. Members can differ in their site and coverage, and their own records have the known errors."], "members": [{"member": "SiMe3(NMe2)", "note": "1s of N in SiMe3(NMe2), bonded to 2 C and Si, and to Ti of the surface; its sort is unchecked against measurements", "r²SCAN": 399.9, "RPBE": 399.86, "PBEsol": 399.96}, {"member": "SiMe3(NHSiMe3)", "note": "1s of N in SiMe3(NHSiMe3), bonded to H and 2 Si; its own record has a doubt; its sort is unchecked against measurements. With a hole in every cell the work function is under 2 eV, so the species probably draws too many electrons.", "r²SCAN": 398.8, "RPBE": 398.76, "PBEsol": 398.78}], "agreement": {"margin": 0.1, "all methods": {"on_each_member's_sign": {"agree": 2, "disagree": 0}, "on_each_pair's_order": {"agree": 1, "disagree": 0}}, "RPBE against r²SCAN": {"on_each_member's_sign": {"agree": 2, "disagree": 0}, "on_each_pair's_order": {"agree": 1, "disagree": 0}, "mean_difference": -0.04, "mean_absolute_difference_as_percent_of_the_mean_size": 0.0, "mean_absolute_difference_in_changes_between_members_as_percent_of_their_mean_size": 0.0}, "PBEsol against r²SCAN": {"on_each_member's_sign": {"agree": 2, "disagree": 0}, "on_each_pair's_order": {"agree": 1, "disagree": 0}, "mean_difference": 0.02, "mean_absolute_difference_as_percent_of_the_mean_size": 0.0, "mean_absolute_difference_in_changes_between_members_as_percent_of_their_mean_size": 7.3}}}]}